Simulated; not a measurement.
{"property": "adsorption energy", "adsorbate": "H2S", "adsorbate_name": "hydrogen sulfide", "adsorbate_formula": "H2S", "surface": "α-quartz SiO₂(10-10) with 7.6 vicinal silanols per nm²", "series": ["Adsorption of the hydrides of Si, P, S and Cl on α-quartz SiO₂(10-10) with 7.6 vicinal silanols per nm², changing the element", "Adsorption of H2S on hydroxylated SiO₂, changing its form and face"], "definition": "The energy of the slab with one adsorbate, less those of the relaxed clean slab and the free adsorbate, so that a negative one means binding. It has no zero-point, thermal or spin–orbit term.", "method": "Plane-wave PAW DFT, with a dipole correction and Gaussian smearing of 0.01 eV, extrapolated to none. r²SCAN+rVV10 relaxed the slabs at a cutoff of 570 eV with the Γ point. rev-vdW-DF2, RPBE-D3, HSE06-D3 and ωB97M-V are self-consistent single points on those structures, at 510 eV (570 for ωB97M-V). D3 is the dftd3 library's, with zero damping for RPBE and Becke–Johnson damping for HSE06. The free adsorbate is in a box, at Γ. The DFT code's cutoffs are the middle of a smooth edge, and its single points have its search for lower electronic states. The slab's runs have no spin, and that with the adsorbate was tested for a magnetic state.", "slab": "The slab was cut from the bulk crystal, with six planes of Si. Its lowest layers are held at the bulk's places, and their cut bonds are capped with OH. Its top was annealed with the learned potential PET-MAD-S 1.6, and r²SCAN+rVV10 then chose among several forms. Its cell has 30 Si, 70 O and 20 H, and one adsorbate on one side, which is 0.76 per nm².", "search": "The learned potential PET-MAD with D3 proposed poses from 80 starts and 24 further moves. DFT took a few steps in 10 trials, and went on to relax 4. The search was for the whole molecule, and didn't look for its reactions, whose products may lie much lower. Starts were put in contact, so a barrier may lie between the gas and a structure here.", "known_errors": "Against 14 measured energies of small molecules on hydroxylated silica, r²SCAN+rVV10 failed our check. It missed them by 0.51 eV on average (95% of their mean), mostly binding too strongly, and changes between like cases by 0.30 eV (326%). The other methods' errors in the energies were 83% in rev-vdW-DF2, 78% in RPBE-D3, 101% in HSE06-D3 and 93% in ωB97M-V. All but one of those cases set a powder against the best site of a small patch of glass, which has deep hollows and strained Si. They leave out additions across a Si–O bond, by a rule made after the first results. On quartz, the one crystal, r²SCAN+rVV10's error was 5%. In 76 adsorptions of molecules on silicon and, less often, its oxide and nitride, mostly weak ones, the mean differences from our values corrected to CCSD(T) were 8% (0.05 eV) for r²SCAN+rVV10, 10% for rev-vdW-DF2, 12% for ωB97M-V, 15% for RPBE-D3 and 17% for HSE06-D3. In 70 random cases, two searches that were at least as thorough as this one differed by over 0.05 eV in five (by up to 1.2 eV, or about 50%), and in a sixth only one of them found a minimum with the molecule whole. So a lower structure is missed in a few per cent or more. In 25 cases, 1.3 to 2 times the area moved the energy by 0.02 eV on average (1%), and 0.19 at most. In 27 cases on nine crystalline faces, a slab half as thick again moved it by 0.01 eV on average (1%) and 0.08 at most, but on rutile TiO₂(110) the thickness moved it by up to 0.3 eV (12%).", "adsorption_energy_eV": {"r²SCAN+rVV10": -0.38, "rev-vdW-DF2": -0.34, "RPBE-D3": -0.34, "HSE06-D3": -0.4, "ωB97M-V": -0.35}, "agreement": "The 5 functionals agree on the sign. They span 0.06 eV, or 16% of r²SCAN+rVV10's value.", "in_r²SCAN+rVV10": {"geometry": {"about": "A bond here is a distance within 0.4 Å of the sum of two covalent radii, or 0.3 Å with H.", "binding": "No atom of it is within bonding distance of the surface. It accepts 1 hydrogen bond.", "hydrogen_bonds_ang": [{"surface O–H···S": 2.24}], "height_of_its_lowest_S_over_the_outermost_O_ang": 2.19, "its_most_changed_bonds_free_and_adsorbed_ang": {"S–H": [[1.341, 1.346], [1.341, 1.343]]}, "largest_move_in_the_slab_but_for_H_ang": {"O": 0.32}, "shortest_distance_to_its_periodic_images_ang": 9.52}, "parts_of_the_energy_eV": {"straining_the_slab": 0.13, "straining_the_adsorbate": 0.0, "joining_the_two_in_those_shapes": -0.51}, "rVV10's_term_within_the_whole_eV": -0.13, "bader_charges_e": {"net_on_the_adsorbate's_atoms": 0.06, "at_its_closest_bonds_before_and_after": {"surface H (which had bonds to 1 O)": [0.64, 0.62], "adsorbate S (which had bonds to 2 H)": [0.06, 0.01]}}, "dipole_of_the_free_adsorbate_debye": 1.01, "shift_of_the_vacuum_level_on_adsorption_eV": -0.09, "vibrations": {"about": "Harmonic and unscaled. The slab is fixed. Modes against the surface are rough, and those under 100 cm⁻¹ aren't listed.", "free_per_cm": [2717, 2702, 1202], "adsorbed_per_cm": [2692, 2663, 1200, 389, 326, 151, 105], "change_of_zero_point_energy_on_adsorption_eV": 0.06}, "other_relaxed_structures": [{"binding": "No atom of it is within bonding distance of the surface. It donates 1 hydrogen bond and accepts 1 hydrogen bond.", "energy_from_the_same_zero_eV": -0.38}], "structure": {"about": "In Å, from the slab's nearest atom, with z along the outward normal.", "cell_ang": [[11.121, 0.0, 0.0], [0.937, 11.766, 0.0], [0.0, 0.0, 26.0]], "adsorbate": ["S -0.92 1.23 1.63", "H -2.05 1.49 0.95", "H -0.39 2.43 1.30"], "nearest_atoms_of_the_slab": ["H 0.00 0.00 0.00", "H -3.42 0.27 -0.47", "O -0.10 4.12 -0.39", "O -3.87 1.93 -0.71", "O -3.04 -0.63 -0.39", "H -0.53 5.01 -0.39", "O 0.82 2.04 -1.54", "H -4.81 2.03 -0.46", "Si -0.23 3.25 -1.75", "O -1.69 2.59 -2.01", "O 0.47 -0.45 -0.73", "Si -3.27 2.86 -1.93", "H 2.09 4.30 -0.44"]}}, "orbital_levels_from_the_vacuum_eV": {"about": "A thin slab's edges differ from a thick crystal's, and may be those of either face. An empty level within 1.2 eV of the vacuum is left out.", "r²SCAN+rVV10": {"clean_slab_over_the_whole_zone": {"highest_filled": -8.49, "lowest_empty": -2.05}, "free_adsorbate": {"highest_filled": -6.54}, "with_the_adsorbate_on_the_mesh": {"highest_filled": -7.25, "lowest_empty": -1.96, "shares_of_those_on_the_adsorbate": [0.85, 0.01]}}, "HSE06": {"clean_slab_over_the_whole_zone": {"highest_filled": -9.4, "lowest_empty": -1.85}, "free_adsorbate": {"highest_filled": -7.17}, "with_the_adsorbate_on_the_mesh": {"highest_filled": -7.83, "lowest_empty": -1.77, "shares_of_those_on_the_adsorbate": [0.86, 0.01]}}}, "runs_below": "They are those on the slab with its adsorbate, and any that ran out of memory. The references' had like inputs, and are left out with their warnings. The first steps were stopped after six on purpose, which the DFT code can call a failure.", "run_times": ["search for poses with the learned potential PET-MAD-S 1.6.0 and D3 (123 atoms): 773 s on 16 vCPUs (Intel Xeon).", "r²SCAN+rVV10 first steps from several poses in the DFT code, 3 runs (123 atoms): 101 to 257 s each on 8 vCPUs (AMD EPYC).", "r²SCAN+rVV10 relaxation, 4 runs (123 atoms): 45 to 101 s each on 8 vCPUs (AMD EPYC, Intel Xeon).", "r²SCAN+rVV10 forces at displaced structures, for vibrations, in the DFT code (123 atoms): 386 s on 8 vCPUs (AMD EPYC).", "r²SCAN+rVV10 single point, 2 runs (123 atoms): 57 to 88 s each on 8 vCPUs (AMD EPYC).", "rev-vdW-DF2 and RPBE single points (123 atoms): 23 s on 8 vCPUs (AMD EPYC).", "HSE06 single point (123 atoms): 11 s on one H200.", "ωB97M-V single point (123 atoms): 15 s on one H200."]}